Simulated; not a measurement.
{"formula": "Na6MnTe4", "space_group": "P6_3mc", "property": "electronic permittivity and Born charges", "method": {"name": "HSE06 perturbation theory, with the ions held, on the structure from r²SCAN+rVV10, in its magnetic order and averaged over that order's domains", "program": "dft", "known_error": "In our tests of HSE06 on 15 magnetic insulators, beside four in which it gave no value or didn't finish, the electronic permittivity was typically 6% from the measured one, and no crystal's mean error was much over 10%, except in two compounds of Eu, whose values were 20 and 51% too high."}, "notes": ["The indices and the reflectance, at normal incidence, hold well below the gap and above the vibrations, and the polarisability is by Clausius and Mossotti's relation. A single permittivity is a mean over directions, and the single index and the reflectance follow from the mean electronic permittivity. The principal indices are listed lowest first, and the birefringence is their spread.", "Tensors have x along a and y in the plane of a and b, and a Born tensor is that of the atom at its site's listed position, with a row for each direction of the field. An element's sites are numbered in the structure's order.", "The structure's stability wasn't tested in HSE06.", "The values leave out spin–orbit coupling.", "The remaining notes are on the crystal's structure and ground state.", "Without a U, the gap in r²SCAN+rVV10 of a compound with moments on an open d shell can be several times too narrow.", "With spin–orbit coupling a gap in r²SCAN+rVV10 is usually too narrow, so it needn't be nearer the real one than the gap without.", "r²SCAN+rVV10 can choose the wrong magnetic order, or give one to a crystal that really has none."], "caution": "Some of these results are doubtful; see the notes after them.", "structure": {"cell": {"a": 9.999, "c": 7.62}, "sites": [["Na", "6c", 0.1498, 0.8502, 0], ["Na", "6c", 0.4738, 0.5262, 0.3271], ["Mn", "2b", "1/3", "2/3", 0.7056], ["Te", "2b", "1/3", "2/3", 0.0644], ["Te", "6c", 0.1842, 0.8158, 0.5964]], "relaxed_in": "r²SCAN+rVV10", "starting_structure": "a measured one from the Crystallography Open Database"}, "values": {"electronic_permittivity": 4.5, "refractive_index": 2.12, "principal_refractive_indices": [2.107, 2.107, 2.15], "birefringence": 0.043, "reflectance_below_the_gap": 0.129, "electronic_polarisability_Å3_per_formula_unit": 42.4, "electronic_permittivity_tensor": [[4.44, 0, 0], [0, 4.44, 0], [0, 0, 4.62]], "born_charges_e": [{"site": "Na1", "mean": 1.08, "tensor": [[1.02, 0.18, -0.09], [0.18, 1.23, 0.05], [-0.16, 0.09, 1.0]]}, {"site": "Na2", "mean": 1.16, "tensor": [[1.26, -0.24, -0.2], [-0.24, 0.98, 0.11], [-0.05, 0.03, 1.24]]}, {"site": "Mn", "mean": 1.44, "tensor": [[1.36, 0, 0], [0, 1.36, 0], [0, 0, 1.6]]}, {"site": "Te1", "mean": -2.07, "tensor": [[-1.82, 0, 0], [0, -1.82, 0], [0, 0, -2.56]]}, {"site": "Te2", "mean": -2.03, "tensor": [[-2.12, 0.05, -0.23], [0.05, -2.06, 0.13], [-0.19, 0.11, -1.92]]}]}, "ground_state": {"method": "r²SCAN+rVV10", "program": "dft", "energy_above_hull_meV_per_atom": 6, "magnetic_order": "antiferromagnetic"}, "notes_on_the_results": {"notes": ["Those differ slightly, which adds to the error of any difference between the runs, and can by itself fail a check.", "The field's k-mesh was a little too coarse. So HSE06's response is corrected by half of the change that PBEsol+U shows from that mesh to a converged one, since HSE06's electronic permittivity changed by about that share in our tests. Uncorrected, the mean electronic permittivity is 4.41.", "The remaining notes are on the crystal's structure and ground state.", "The ground state's band edges weren't searched for again with spin–orbit coupling, so its gap with that may be too wide."]}, "run_times": {"this_property": ["HSE06 single point (44 atoms, 4 k-points, spin-polarised): 71 s on 16 vCPUs (AMD EPYC).", "HSE06 DFPT permittivity and Born charges with their ground state (44 atoms, 4 k-points, spin-polarised): 2.8 h on 32 vCPUs (AMD EPYC).", "PBEsol+U single point, 2 runs (44 atoms, spin-polarised): 26 s (16 k-points) and 36 s (32 k-points) on 16 vCPUs (AMD EPYC).", "PBEsol+U single point with band energies, 2 runs (44 atoms, 32 k-points, spin-polarised): 67 s (bands at 5 k-points) and 2.1 min (bands at 49 k-points) on 16 vCPUs (AMD EPYC).", "PBEsol+U DFPT permittivity and Born charges with their ground state (44 atoms, 4 k-points, spin-polarised): 18 min on 16 vCPUs (AMD EPYC).", "PBEsol+U DFPT permittivity and Born charges with their ground state (44 atoms, 16 k-points, further k-points of its own for the field's response, spin-polarised): 12 min on 16 vCPUs (AMD EPYC).", "Together these used 98 vCPU-hours."]}}